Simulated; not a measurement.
{"material": "amorphous SiO₂/largely crystalline HfO₂ with an oxide layer of Rb, at 10.9×10¹⁴ cations/cm²", "family": "thinner and thicker dipole layers between amorphous silica and largely crystalline hafnia", "design": {"dopant": "Rb", "codopant": null, "share": 50, "cations": 12}, "added_cations_1e14_per_cm2": {"Rb": 10.88}, "method": "Learned potentials made this structure. NEP89 quenched the two films, and PET-MAD relaxed them, and then, with every mass set to 25 u, melted the middle of the stack at 5000 K, held it at 3200 K for 4.5 ps, cooled it to 1400 K in 9 ps and then to 100 K, and relaxed it. r²SCAN at 500 eV (PAW, Γ point, dipole correction) then relaxed it for up to 12 steps, towards 0.12 eV/Å. Atoms tagged 0 stayed where the potentials put them, and those tagged 2 moved as one body. The undoped stacks' and crystalline oxides' values were calculated beforehand in the DFT code, with the same PAW files. A threshold shift is the vacuum step of a blank, which is the same stack with a layer of HfO₂, less this stack's. The blank's layer has as many cations as this one. What HSE06 adds to the blank is taken from a blank with eight. No cell was tested for whether bonds still join the silica to the hafnia.", "check_against_measurements": "At this dose the method failed its check. With La, Al and Y, mean shifts from the blank were 0.37 V off, where predicting no shift gives 0.29, though the three came out in the measured order. From the stack with no layer, which wasn't the check's zero, they were 0.20 V off. The measured values were interpolated or scaled from other doses, and the other elements and quantities are unchecked at this one. No measured shift was compared for Rb.", "limits": "There is no silicon channel, gate metal or fixed charge, and the layer was put at the interface by hand. The potentials have no explicit long-range electrostatics. PET-MAD's energies favour large dipoles more than r²SCAN's do, so it probably exaggerates differences between layers. The slab's free faces can set its gap. The melt's height is fixed by an assumed volume for each oxide, which the added thickness mostly repeats.", "note": "This is one small glass. Its step scatters from glass to glass by 0.6 to 1.2 V, depending on the layer, so only the mean of many is a prediction. A state's shares are as the DFT code divides it among the atoms, and another division would give other shares.", "zero_of_the_shifts": "The blank only adds HfO₂ to HfO₂, which should shift nothing, yet its vacuum step lies 0.41 ± 0.05 V from that of the stack with no layer, for an unknown cause. So the zero of these shifts is unsure by about that much, and those from the blank were mostly more negative than the measured ones.", "threshold_shift_of_all_cells_V": {"mean": -2.973, "standard_error": 0.124, "cells": 98, "mean_from_the_stack_with_no_layer": -2.576}, "r2SCAN": {"vacuum_step_hafnia_less_silica_eV": 0.346, "slab_gap_eV": 3.122, "highest_filled_state_shares": {"O": 0.95, "Si": 0.0, "Hf": 0.05, "Rb": 0.0}, "lowest_empty_state_shares": {"O": 0.49, "Si": 0.16, "Hf": 0.01, "Rb": 0.34}, "threshold_shift_V": -1.376, "largest_force_left_eV_per_angstrom": 1.672, "dopants": {"Rb": {"effective_coordination_number": 5.12, "oxygen_bond_angstrom": 2.888, "share_of_its_oxygens_on_Si": 0.56, "share_of_its_oxygens_on_Hf": 0.54}}, "Si_O_Si_bridges": 43, "oxygens_on_one_Si": 10, "O_O_bonds": 0}, "structure_from_the_learned_potentials": {"cell_angstrom": [10.5, 10.5, 31.0], "elements": "O Si O Si O O Si Si O Si O Si O O O O Si O O O O Si Si O O O Si O O O O O Si O O O O Si O O O O Si O O Si Si Si O O O Si O O Si O O O O O O Si Si O O O O O Si Si Si Si O Hf O O Hf O O O Hf Hf O O O Hf O Hf O Hf O O Hf O O O O Hf O O O O O Hf Hf O O Hf Hf O O Hf Hf O Hf O O Hf O O O O O O O O Hf O Hf O Hf O O O O O O Hf O O O Hf Hf Hf Rb Rb O Rb Rb O Rb Rb Rb O Rb O Rb Rb Rb Rb O O", "tags": "001110000111110001010111100110010101011101101011111100110110000000000011112222222112121111212222121111112121222222222121111222211122121211112111111111111111111111", "positions_angstrom": [[10.264, 2.8, 5.422], [2.263, 7.018, 6.966], [6.182, 2.28, 15.737], [9.597, 0.396, 10.323], [1.813, 6.276, 11.072], [3.798, 2.827, 8.211], [10.419, 5.594, 7.462], [8.931, 3.667, 5.93], [3.517, 6.931, 5.963], [5.161, 3.44, 16.438], [5.397, 1.778, 9.826], [3.811, 2.321, 9.735], [8.856, 9.057, 13.768], [3.364, 0.538, 9.71], [2.628, 7.058, 8.546], [5.298, 7.05, 7.787], [6.586, 6.3, 8.379], [6.487, 7.441, 11.952], [7.691, 7.498, 8.444], [8.871, 7.101, 10.67], [1.378, 5.684, 6.783], [1.417, 1.193, 14.253], [5.16, 8.273, 11.534], [0.712, 0.491, 10.678], [1.577, 1.08, 15.859], [4.754, 1.205, 6.27], [3.985, 2.627, 6.607], [9.218, 1.95, 9.713], [2.588, 0.228, 13.588], [5.816, 10.239, 8.24], [1.142, 0.468, 6.052], [5.655, 9.538, 10.636], [9.658, 3.0, 8.492], [7.112, 10.32, 16.362], [2.437, 2.69, 6.058], [7.747, 1.012, 14.04], [10.167, 6.987, 8.238], [7.509, 6.309, 11.258], [2.989, 3.132, 10.733], [7.902, 5.205, 12.303], [7.506, 3.908, 5.144], [4.244, 7.275, 10.669], [5.168, 0.188, 9.678], [3.308, 9.922, 7.362], [10.444, 0.635, 13.762], [5.055, 7.336, 6.2], [1.857, 10.203, 9.839], [9.069, 7.815, 9.213], [6.656, 5.741, 9.921], [8.796, 0.402, 11.727], [9.256, 9.463, 9.527], [6.566, 0.762, 15.226], [1.452, 8.335, 6.458], [1.031, 9.946, 8.458], [2.67, 7.218, 10.178], [4.714, 1.155, 12.251], [5.306, 8.948, 5.976], [2.227, 8.814, 10.51], [5.912, 4.843, 16.227], [5.923, 6.235, 5.334], [10.247, 4.506, 8.644], [1.723, 9.815, 7.037], [6.281, 4.722, 5.905], [6.855, 5.044, 7.395], [4.933, 3.802, 5.977], [8.547, 2.899, 7.313], [9.44, 5.187, 6.24], [0.447, 2.175, 7.907], [0.943, 2.064, 6.337], [4.836, 10.209, 6.934], [4.221, 0.087, 13.268], [8.946, 0.064, 13.36], [1.223, 7.052, 18.02], [0.553, 1.368, 19.157], [0.644, 6.408, 25.792], [0.639, 8.85, 25.854], [9.394, 2.462, 25.431], [2.39, 6.457, 23.834], [4.14, 6.407, 25.791], [2.391, 1.21, 23.85], [2.39, 7.703, 25.423], [3.802, 3.676, 19.631], [2.501, 3.97, 17.939], [9.39, 9.182, 24.041], [1.24, 7.667, 20.83], [5.893, 2.462, 25.432], [4.391, 10.457, 22.26], [6.059, 1.349, 21.701], [1.179, 10.147, 18.346], [2.322, 6.256, 21.718], [5.888, 6.461, 23.833], [2.316, 5.127, 20.033], [0.643, 5.044, 24.316], [2.391, 3.928, 24.034], [7.642, 8.85, 25.856], [0.642, 3.606, 25.85], [7.633, 10.47, 22.244], [9.391, 7.706, 25.424], [5.862, 0.231, 20.079], [6.349, 7.697, 20.574], [4.371, 2.418, 21.235], [0.193, 2.558, 17.684], [2.284, 2.048, 19.939], [9.355, 4.318, 21.356], [4.141, 10.296, 24.332], [0.72, 0.303, 22.138], [9.394, 6.458, 23.837], [0.866, 5.169, 18.417], [7.642, 10.298, 24.334], [5.893, 3.932, 24.037], [7.643, 1.164, 25.809], [2.392, 2.46, 25.432], [0.641, 10.296, 24.333], [9.395, 3.928, 24.032], [7.645, 5.044, 24.313], [0.645, 1.163, 25.808], [4.139, 8.848, 25.852], [9.291, 1.041, 21.681], [4.143, 1.162, 25.807], [3.92, 8.368, 18.775], [4.015, 5.069, 22.268], [7.62, 5.261, 22.056], [10.318, 2.63, 20.855], [5.892, 9.186, 24.044], [7.645, 3.607, 25.847], [5.892, 1.214, 23.85], [5.891, 7.704, 25.423], [3.992, 7.479, 21.573], [4.81, 9.031, 20.5], [9.431, 0.358, 19.827], [4.141, 5.044, 24.315], [2.39, 9.183, 24.041], [5.278, 5.006, 19.944], [9.392, 1.209, 23.851], [9.643, 5.082, 19.555], [7.64, 6.41, 25.787], [7.783, 2.512, 21.449], [2.68, 0.988, 21.649], [0.514, 5.139, 22.197], [2.85, 9.955, 20.448], [4.141, 3.605, 25.848], [1.686, 3.149, 16.243], [1.951, 8.55, 19.216], [5.68, 6.087, 21.58], [9.854, 9.606, 16.467], [6.677, 7.86, 14.722], [4.952, 2.994, 18.019], [7.186, 6.099, 18.372], [7.508, 1.796, 18.399], [4.412, 8.95, 12.815], [0.533, 4.016, 11.524], [3.842, 4.122, 12.997], [6.999, 2.669, 11.777], [0.584, 4.824, 16.383], [3.663, 6.439, 16.721], [1.425, 2.816, 14.071], [0.767, 8.054, 12.875], [8.574, 4.004, 14.943], [3.991, 0.348, 17.378], [9.039, 7.987, 21.439], [5.156, 0.096, 14.642], [3.704, 3.347, 15.69]]}, "structure_after_r2SCAN": {"cell_angstrom": [10.5, 10.5, 31.0], "elements": "O Si O Si O O Si Si O Si O Si O O O O Si O O O O Si Si O O O Si O O O O O Si O O O O Si O O O O Si O O Si Si Si O O O Si O O Si O O O O O O Si Si O O O O O Si Si Si Si O Hf O O Hf O O O Hf Hf O O O Hf O Hf O Hf O O Hf O O O O Hf O O O O O Hf Hf O O Hf Hf O O Hf Hf O Hf O O Hf O O O O O O O O Hf O Hf O Hf O O O O O O Hf O O O Hf Hf Hf Rb Rb O Rb Rb O Rb Rb Rb O Rb O Rb Rb Rb Rb O O", "tags": "001110000111110001010111100110010101011101101011111100110110000000000011112222222112121111212222121111112121222222222121111222211122121211112111111111111111111111", "positions_angstrom": [[10.264, 2.8, 5.422], [2.263, 7.018, 6.966], [6.494, 1.905, 15.831], [9.665, 0.361, 10.278], [1.623, 6.355, 11.004], [3.798, 2.827, 8.211], [10.419, 5.594, 7.462], [8.931, 3.667, 5.93], [3.517, 6.931, 5.963], [5.488, 3.05, 16.546], [5.52, 1.754, 9.667], [3.963, 2.28, 9.705], [9.22, 8.951, 13.696], [3.371, 0.569, 9.692], [2.628, 7.058, 8.546], [5.298, 7.05, 7.787], [6.586, 6.3, 8.379], [6.445, 7.209, 11.948], [7.691, 7.498, 8.444], [8.84, 7.084, 10.663], [1.378, 5.684, 6.783], [1.727, 1.103, 14.06], [5.134, 7.987, 11.406], [0.769, 0.49, 10.644], [2.017, 0.676, 15.581], [4.754, 1.205, 6.27], [3.985, 2.627, 6.607], [9.248, 1.922, 9.701], [2.909, 0.378, 13.123], [5.816, 10.239, 8.24], [1.142, 0.468, 6.052], [5.575, 9.053, 10.294], [9.658, 3.0, 8.492], [7.097, 9.787, 16.05], [2.437, 2.69, 6.058], [8.083, 0.879, 14.061], [10.167, 6.987, 8.238], [7.552, 6.196, 11.214], [3.306, 3.081, 10.845], [7.989, 5.087, 12.232], [7.506, 3.908, 5.144], [4.094, 6.997, 10.72], [5.247, 0.104, 9.886], [3.308, 9.922, 7.362], [10.747, 0.584, 13.55], [5.055, 7.336, 6.2], [1.924, 10.208, 9.81], [9.07, 7.799, 9.217], [6.678, 5.672, 9.886], [8.897, 0.324, 11.697], [9.284, 9.44, 9.499], [6.789, 0.493, 15.065], [1.452, 8.335, 6.458], [1.031, 9.946, 8.458], [2.581, 7.19, 10.162], [5.066, 0.573, 11.607], [5.306, 8.948, 5.976], [2.327, 8.817, 10.476], [6.276, 4.435, 16.34], [5.923, 6.235, 5.334], [10.247, 4.506, 8.644], [1.723, 9.815, 7.037], [6.281, 4.722, 5.905], [6.855, 5.044, 7.395], [4.933, 3.802, 5.977], [8.547, 2.899, 7.313], [9.44, 5.187, 6.24], [0.447, 2.175, 7.907], [0.943, 2.064, 6.337], [4.836, 10.209, 6.934], [4.444, -0.116, 12.905], [9.238, -0.038, 13.286], [1.751, 6.598, 18.034], [0.942, 0.902, 19.215], [1.067, 5.918, 25.872], [1.062, 8.36, 25.933], [9.817, 1.972, 25.51], [2.813, 5.967, 23.913], [4.562, 5.917, 25.87], [2.814, 0.72, 23.929], [2.813, 7.213, 25.502], [4.208, 3.18, 19.763], [2.742, 3.355, 18.101], [9.813, 8.692, 24.12], [1.652, 7.137, 20.822], [6.316, 1.972, 25.511], [4.822, 9.962, 22.328], [6.479, 0.856, 21.793], [1.631, 9.705, 18.358], [2.754, 5.796, 21.811], [6.31, 5.971, 23.912], [2.791, 4.671, 20.102], [1.066, 4.555, 24.395], [2.814, 3.438, 24.114], [8.065, 8.36, 25.935], [1.064, 3.117, 25.929], [8.056, 9.983, 22.306], [9.814, 7.216, 25.503], [6.277, -0.25, 20.144], [6.77, 7.213, 20.654], [4.785, 1.928, 21.323], [0.483, 1.806, 17.56], [2.679, 1.536, 20.043], [9.777, 3.846, 21.462], [4.564, 9.807, 24.411], [1.128, -0.175, 22.218], [9.817, 5.968, 23.916], [1.307, 4.786, 18.594], [8.065, 9.808, 24.413], [6.316, 3.443, 24.116], [8.065, 0.675, 25.888], [2.815, 1.97, 25.511], [1.064, 9.807, 24.412], [9.818, 3.438, 24.112], [8.068, 4.554, 24.392], [1.068, 0.673, 25.888], [4.562, 8.358, 25.931], [9.704, 0.555, 21.757], [4.565, 0.672, 25.886], [4.359, 7.937, 18.83], [4.424, 4.586, 22.332], [8.037, 4.78, 22.118], [10.694, 2.156, 20.88], [6.315, 8.696, 24.124], [8.068, 3.117, 25.926], [6.315, 0.724, 23.929], [6.313, 7.214, 25.502], [4.411, 7.011, 21.667], [5.234, 8.555, 20.588], [9.866, -0.149, 19.892], [4.564, 4.554, 24.394], [2.813, 8.693, 24.12], [5.7, 4.52, 20.018], [9.815, 0.719, 23.93], [10.073, 4.65, 19.668], [8.062, 5.92, 25.866], [8.183, 2.02, 21.524], [3.089, 0.487, 21.741], [0.959, 4.644, 22.266], [3.248, 9.45, 20.543], [4.564, 3.115, 25.927], [1.98, 2.715, 16.365], [2.388, 8.113, 19.268], [6.103, 5.602, 21.662], [10.162, 9.592, 16.469], [7.253, 7.402, 14.584], [5.309, 2.546, 18.099], [7.627, 5.65, 18.497], [7.83, 1.177, 18.45], [4.445, 8.746, 12.698], [0.748, 3.951, 11.501], [4.132, 3.947, 13.196], [7.141, 2.594, 11.675], [0.851, 4.334, 16.613], [4.177, 6.099, 16.82], [1.696, 2.718, 14.133], [1.192, 7.998, 13.063], [8.926, 3.53, 15.263], [4.363, -0.064, 17.412], [9.47, 7.492, 21.523], [5.415, 0.217, 14.149], [4.026, 3.0, 15.807]]}, "run_times": ["melt and quench of 2 cells with the learned potential PET-MAD, 64 runs (162 atoms): 3,650 to 7,437 s each on 4 vCPUs (AMD EPYC).", "r²SCAN relaxation, 106 runs (162 atoms): 187 to 972 s each on 16 vCPUs (AMD EPYC, Intel Xeon).", "HSE06 single point, 4 runs (162 atoms): 448 to 1,031 s each on 16 vCPUs (AMD EPYC, Intel Xeon).", "r²SCAN relaxation (162 atoms): 435 s on 16 vCPUs (AMD EPYC)."]}